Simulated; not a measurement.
{"formula": "C16H20Br4CdN6O8", "space_group": "P-1", "property": "relaxed structure and formation energy", "method": {"name": "r²SCAN+rVV10", "program": "dft", "known_error": "On molecular and organic crystals with hydrogen in our tests, none with a Hubbard U, it put 14 formation energies 0.1 eV per atom below their measured enthalpies, and made volumes 5% too small, on average. Its competing phases and elements may have used one too. Put on one zero, their energies agreed within 0.13 meV per atom in nine of ten, but about one magnetic run in fifty ended in another state."}, "notes": ["The hull is built from a list of measured and predicted phases of these elements, in the same method. Most of those were relaxed by a learned potential and then loosely by DFT, which in a few left the potential's cell as it was.", "The formation energy leaves out zero-point energy, which matters with so much hydrogen.", "An organic compound can lie far above the hull and still keep, since its bonds change only over high barriers.", "The groups are judged by their atoms' distances, and leave out bonds to metals.", "A label such as C1 counts that element's sites, in the structure's order.", "The formation energy is relative to hcp Cd, graphite, O₂ molecules, N₂ molecules, H₂ molecules and solid Br₂.", "Our list of phases has no other structure of this formula, so none was compared.", "The gap in r²SCAN+rVV10 is typically 20 to 30% too narrow, by our tests."], "structure": {"cell": {"a": 8.553, "b": 9.072, "c": 9.118, "alpha": 74.34, "beta": 83.51, "gamma": 62.53}, "sites": [["Cd", "1a", 0, 0, 0], ["C", "2i", 0.1753, 0.7558, 0.3341], ["C", "2i", 0.1816, 0.2489, 0.8166], ["C", "2i", 0.2666, 0.1625, 0.0463], ["C", "2i", 0.3417, 0.6226, 0.4238], ["C", "2i", 0.3924, 0.4486, 0.446], ["C", "2i", 0.427, 0.4863, 0.9739], ["C", "2i", 0.4494, 0.673, 0.4794], ["C", "2i", 0.4711, 0.2974, 0.0202], ["O", "2i", 0.0355, 0.8152, 0.4062], ["O", "2i", 0.0467, 0.6856, 0.7101], ["O", "2i", 0.1538, 0.8806, 0.8026], ["O", "2i", 0.1945, 0.7939, 0.1928], ["N", "2i", 0.1662, 0.1504, 0.9531], ["N", "2i", 0.2846, 0.3202, 0.8209], ["N", "2i", 0.3376, 0.2636, 0.969], ["H", "2i", 0.0463, 0.7304, 0.5986], ["H", "2i", 0.1171, 0.8018, 0.7764], ["H", "2i", 0.1098, 0.9817, 0.7161], ["H", "2i", 0.1379, 0.5673, 0.732], ["H", "2i", 0.1168, 0.2675, 0.7135], ["H", "2i", 0.2888, 0.101, 0.1662], ["H", "2i", 0.3013, 0.5611, 0.023], ["H", "2i", 0.4122, 0.5317, 0.8499], ["H", "2i", 0.4046, 0.7758, 0.0302], ["H", "2i", 0.4826, 0.2472, 0.1435], ["Br", "2i", 0.2358, 0.3849, 0.3786], ["Br", "2i", 0.3754, 0.9094, 0.4529]], "relaxed_in": "r²SCAN+rVV10", "before_relaxation": {"source": "a measured one from the Crystallography Open Database", "space_group": "P-1", "cell": {"a": 8.491, "b": 9.107, "c": 9.21, "alpha": 71.18, "beta": 84.23, "gamma": 65.21}, "sites": [["Cd", "1a", 0, 0, 0], ["C", "2i", 0.1834, 0.7517, 0.3291], ["C", "2i", 0.1858, 0.2521, 0.816], ["C", "2i", 0.2622, 0.1656, 0.0434], ["C", "2i", 0.3462, 0.6201, 0.42], ["C", "2i", 0.394, 0.45, 0.4453], ["C", "2i", 0.4292, 0.4846, 0.9725], ["C", "2i", 0.4539, 0.6685, 0.4783], ["C", "2i", 0.4704, 0.2997, 0.0223], ["O", "2i", 0.0511, 0.8007, 0.3999], ["O", "2i", 0.0532, 0.6917, 0.7085], ["O", "2i", 0.1418, 0.896, 0.8067], ["O", "2i", 0.1984, 0.7969, 0.1887], ["N", "2i", 0.164, 0.154, 0.9506], ["N", "2i", 0.2908, 0.321, 0.8202], ["N", "2i", 0.3394, 0.2626, 0.9692], ["H", "2i", 0.0529, 0.7258, 0.611], ["H", "2i", 0.1139, 0.8157, 0.7997], ["H", "2i", 0.1147, 0.9771, 0.718], ["H", "2i", 0.1209, 0.5867, 0.7398], ["H", "2i", 0.1305, 0.2703, 0.7257], ["H", "2i", 0.2751, 0.1113, 0.1488], ["H", "2i", 0.3197, 0.544, 0.0137], ["H", "2i", 0.4171, 0.5292, 0.8614], ["H", "2i", 0.4183, 0.7592, 0.0166], ["H", "2i", 0.4805, 0.2565, 0.1335], ["Br", "2i", 0.2398, 0.3858, 0.3766], ["Br", "2i", 0.3863, 0.8978, 0.4515]]}}, "values": {"formation_energy_eV_per_atom": -0.376, "energy_above_hull_meV_per_atom": 267, "cohesive_energy_eV_per_atom": 4.54, "band_gap_eV": 3.93, "gap_is_direct": true, "least_direct_gap_eV": 3.93, "density_g_per_cm3": 2.35, "volume_Å3_per_atom": 10.99, "magnetic_order": "none", "covalent_groups_of_non_metals_per_formula_unit": {"C8Br4O4": 1, "C8H12N6": 1, "H2O": 4}, "dimensions_of_bonding": 2, "is_polar": false, "nearest_neighbours_Å": {"O–H": 0.97, "C–H": 1.08, "C–O": 1.25, "C–N": 1.32, "C–C": 1.39, "C–Br": 1.89, "Cd–O": 2.31}, "neighbours": {"Cd": "4 O (2 at 2.31 and 2 at 2.32 Å) and 2 N at 2.32 Å [CdO₄N₂ octahedron, angles 84 to 96°]", "C1": "2 O at 1.25 Å (127° apart) and 1 C at 1.52 Å", "C2 and C3": "1 H at 1.08 Å and 2 N at 1.32 to 1.36 Å (N–C–N 110 to 114°)", "C4": "3 C (2 at 1.39 and 1 at 1.52 Å)", "C5 and C7": "2 C at 1.39 Å (120 to 121° apart) and 1 Br at 1.89 to 1.90 Å", "C6": "2 H at 1.09 and 1.10 Å (108° apart) and 2 C at 1.52 and 1.53 Å (C–C–C 110°)", "C8": "2 H at 1.09 Å (109° apart), 1 N at 1.46 Å and 1 C at 1.52 Å (N–C–C 113°)", "O1": "1 C at 1.25 Å", "O2": "2 H at 0.97 and 0.99 Å (106° apart)", "O3": "2 H at 0.98 and 0.99 Å (104° apart) and 1 Cd at 2.31 Å", "O4": "1 C at 1.25 Å and 1 Cd at 2.32 Å (C–O–Cd 131°)", "N1": "2 C at 1.33 and 1.36 Å (104° apart) and 1 Cd at 2.32 Å", "N2": "1 C at 1.32 Å and 1 N at 1.36 Å (C–N–N 103°)", "N3": "2 C at 1.33 and 1.46 Å and 1 N at 1.36 Å", "H1 and H2": "1 O at 0.99 Å, facing 1 O at 1.69 to 1.71 Å (O–H···O 173 to 177°)", "H3": "1 O at 0.98 Å, facing 1 O at 1.81 Å (O–H···O 161°)", "H4": "1 O at 0.97 Å, facing 1 N at 1.98 Å (O–H···N 165°)", "H5, H6, H7, H8, H9 and H10": "1 C at 1.08 to 1.10 Å", "Br1 and Br2": "1 C at 1.89 to 1.90 Å"}, "lowest_mixture_of_other_formulas": [{"formula": "NH4Br", "space_group": "P-43m", "share_of_atoms": 0.436, "formation_energy_eV_per_atom": -0.6, "structure_is_from": "the Materials Project"}, {"formula": "C", "share_of_atoms": 0.218}, {"formula": "C3H3O3N3", "space_group": "C2/c", "share_of_atoms": 0.109, "formation_energy_eV_per_atom": -0.711, "structure_is_from": "the Materials Project"}, {"formula": "CdCO3", "space_group": "R-3c", "share_of_atoms": 0.091, "formation_energy_eV_per_atom": -1.547, "structure_is_from": "the Materials Project"}, {"formula": "NH4HCO3", "space_group": "Pccn", "share_of_atoms": 0.091, "formation_energy_eV_per_atom": -0.965, "structure_is_from": "the Materials Project"}, {"formula": "CO2", "space_group": "Pa-3", "share_of_atoms": 0.054, "formation_energy_eV_per_atom": -1.384, "structure_is_from": "the Materials Project"}], "energy_above_that_mixture_meV_per_atom": 267}, "measured": ["Measured at 298 K: a = 8.491 Å, b = 9.107 Å, c = 9.210 Å, α = 71.18°, β = 84.23° and γ = 65.21° (Yan et al., CrystEngComm, 2014; COD 7217116). The relaxed volume is 1.2% smaller. In the measured cell, the relaxed fractional coordinates put every atom but H within 0.17 Å of its measured place, and every H within 0.28 Å. A measured place of H is often rough, above all where it was found with X-rays, which hardly see H and put it too near the atom that it is bonded to."], "notes_on_the_results": {"notes": ["DFT reaches this structure both by itself and after a learned potential has taken the relaxation's first steps. No distortion of lower symmetry was looked for, except any that an order of spins or orbitals brings, so the crystal may be unstable against one.", "The strongest bonds, judged by their lengths, form layers and separate H₂O groups, and the shortest contact between those is O–H at 1.69 Å. Between atoms other than H it is O–O at 2.67 Å.", "No moments survive from a start with parallel spins.", "The band gap is direct, at the zone-boundary point k = (0.5, 0, −0.5). Here k is in the reciprocal axes of the conventional cell."]}, "run_times": {"relaxation_and_ground_state": ["The learned potential PET-MAD, first guess at the structure, which DFT may not use (55 atoms): 44 s on 4 vCPUs (AMD EPYC).", "r²SCAN+rVV10 single point, 2 runs (55 atoms, 18 k-points, spin-polarised): 12 to 17 s each on 16 vCPUs (AMD EPYC).", "r²SCAN+rVV10 relaxation, 4 runs (55 atoms): from 26 s (12 k-points, 9 steps) to 44 s (18 k-points, 14 steps) on 16 vCPUs (AMD EPYC), summing to 2.4 min.", "r²SCAN+rVV10 single point with band energies, 2 runs (55 atoms, 3×3×3 k-mesh): 21 s (bands at 48 k-points) and 35 s (bands at 88 k-points) on 16 vCPUs (AMD EPYC).", "Together these used 64 vCPU-minutes."]}}